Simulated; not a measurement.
{"formula": "AgInZrS4", "space_group": "Imma", "property": "Seebeck coefficient against doping and temperature", "of": {"carriers": "electrons"}, "method": {"name": "Boltzmann equation at a constant relaxation time, on r²SCAN's bands with spin–orbit coupling", "program": "The DFT code and BoltzTraP2 26.3.1", "known_error": "In our tests on 18 doped crystals with gaps under 1 eV in r²SCAN, it missed 76 measured coefficients by 24 μV/K in the median, and nine in ten by under 100."}, "notes": ["BoltzTraP2 interpolated the bands from 268 k-points that symmetry leaves distinct, and misses further points near the edges by about 3 meV.", "Each mass is that of one parabolic band with as many electrons and the same conductivity or Seebeck coefficient. Those are of the electrons alone, and count the undoped crystal's own among them.", "The values without an axis are for grains of all orientations side by side.", "While one sign of carrier conducts, the coefficient depends on how the relaxation time changes with energy, and not on its length. The second set of values has scattering in proportion to the density of states, which in doped crystals missed measurements by more, nearly always falling short, and sometimes had the wrong sign.", "Doping only moves the Fermi level in the static crystal's bands, which is crude at 10²¹ per cm³. Phonon drag and polarons are left out, and whether the crystal can be so doped or so heated isn't calculated.", "The remaining notes are on the crystal's structure and ground state.", "r²SCAN puts Cu's and Ag's filled d levels too high, so such a compound's gap is typically 0.6 to 1.1 eV too narrow, and can close."], "caution": "Some of these results are doubtful; see the notes after them.", "structure": {"cell": {"a": 7.541, "b": 7.606, "c": 11.089}, "sites": [["Ag", "4e", 0, 0.25, 0.621], ["In", "4a", 0, 0, 0], ["Zr", "4c", 0.25, 0.25, 0.25], ["S", "8h", 0, 0.0195, 0.2469], ["S", "8i", 0.2334, 0.25, 0.0151]], "relaxed_in": "r²SCAN", "starting_structure": "a calculated one from the Alexandria database"}, "values": {"net_doping_per_cm3": [1e+18, 1e+19, 1e+20, 1e+21], "seebeck_coefficient_microvolt_per_K": {"300 K": [-383, -196, -66, -52], "600 K": [-486, -293, -133, -85], "900 K": [-439, -370, -201, -111]}, "seebeck_coefficient_with_scattering_by_density_of_states_microvolt_per_K": {"300 K": [-322, -141, -22, -1], "600 K": [-414, -221, -58, 5], "900 K": [-448, -278, -99, 0]}, "seebeck_coefficient_by_axis_microvolt_per_K": {"a": {"300 K": [-376, -189, -64, -69], "600 K": [-485, -293, -144, -110], "900 K": [-374, -390, -230, -139]}, "b": {"300 K": [-384, -196, -63, -38], "600 K": [-481, -287, -120, -61], "900 K": [-452, -352, -176, -83]}, "c": {"300 K": [-388, -202, -71, -48], "600 K": [-495, -302, -140, -79], "900 K": [-477, -379, -206, -104]}}, "conductivity_over_relaxation_time_1e18_per_ohm_m_s": {"300 K": [0.062, 0.59, 4.7, 26], "600 K": [0.051, 0.5, 4.2, 25], "900 K": [0.055, 0.41, 3.6, 24]}, "conductivity_over_relaxation_time_by_axis_1e18_per_ohm_m_s": {"a": {"300 K": [0.048, 0.46, 3.3, 27], "600 K": [0.038, 0.37, 3.1, 27], "900 K": [0.046, 0.32, 2.9, 26]}, "b": {"300 K": [0.082, 0.79, 6.2, 23], "600 K": [0.068, 0.66, 5.3, 22], "900 K": [0.067, 0.51, 4.3, 21]}, "c": {"300 K": [0.055, 0.53, 4.6, 28], "600 K": [0.048, 0.47, 4.2, 27], "900 K": [0.053, 0.41, 3.7, 25]}}, "undoped_seebeck_coefficient_microvolt_per_K": {"600 K": -251, "900 K": -167}, "undoped_seebeck_coefficient_with_scattering_by_density_of_states_microvolt_per_K": {"600 K": -726, "900 K": -485}, "undoped_seebeck_coefficient_by_axis_microvolt_per_K": {"a": {"600 K": 39, "900 K": 30}, "b": {"600 K": -400, "900 K": -254}, "c": {"600 K": -362, "900 K": -272}}, "undoped_conductivity_over_relaxation_time_1e18_per_ohm_m_s": {"600 K": 0.00089, "900 K": 0.032}, "undoped_conductivity_over_relaxation_time_by_axis_1e18_per_ohm_m_s": {"a": {"600 K": 0.00084, "900 K": 0.031}, "b": {"600 K": 0.001, "900 K": 0.036}, "c": {"600 K": 0.00077, "900 K": 0.028}}, "undoped_carriers_of_each_sign_per_cm3": {"600 K": 1.2e+16, "900 K": 5.2e+17}, "fermi_level_above_the_conduction_band_bottom_eV": {"300 K": [-0.05, 0.02, 0.15, 0.42], "600 K": [-0.16, -0.04, 0.13, 0.4], "900 K": [-0.29, -0.13, 0.08, 0.37]}, "conductivity_mass_in_electron_masses": {"300 K": [0.46, 0.47, 0.6, 1.1], "600 K": [0.55, 0.56, 0.67, 1.1], "900 K": [0.68, 0.69, 0.78, 1.2]}, "seebeck_mass_in_electron_masses": {"300 K": [0.42, 0.43, 0.48, 1.8], "600 K": [0.47, 0.48, 0.55, 1.5], "900 K": [0.59, 0.6, 0.7, 1.4]}, "highest_power_factor_over_relaxation_time_1e10_W_per_m_K2_s": {"300 K": 7.1, "600 K": 18, "900 K": 29}, "doping_at_that_power_factor_per_cm3": {"300 K": 1e+21, "600 K": 1e+21, "900 K": 1e+21}, "seebeck_coefficient_at_that_power_factor_microvolt_per_K": {"300 K": -52, "600 K": -85, "900 K": -111}, "with_a_coefficient_of_at_least_100_microvolt_per_K": {"highest_power_factor_over_relaxation_time_1e10_W_per_m_K2_s": {"300 K": 2.5, "600 K": 8.5}, "doping_at_that_power_factor_per_cm3": {"300 K": 3e+19, "600 K": 2e+20}, "seebeck_coefficient_at_that_power_factor_microvolt_per_K": {"300 K": -133, "600 K": -100}}, "gap_of_these_bands_eV": 0.9}, "ground_state": {"method": "r²SCAN", "program": "dft", "energy_above_hull_meV_per_atom": 17, "magnetic_order": "none"}, "notes_on_the_results": {"notes": ["The undoped crystal's own electrons and holes change the coefficient by 10 μV/K or more up to 10¹⁸ per cm³ at 900 K, and the second set's often at heavier doping and lower temperature too. Those values hang on the gap, and on giving electrons and holes the same relaxation time. r²SCAN usually makes a gap too narrow. HSE06 gives these bands a gap of 1.45 eV.", "The bands have a gap of 0.90 eV, against a gap of 0.91 eV without spin–orbit coupling.", "Within 0.3 eV of their bottom, the conduction bands have minima at Γ (one valley).", "The undoped values hang on the gap, and the coefficient above all on the assumption that electrons and holes have the same relaxation time. At 600 K they hold only for a perfect crystal, since a real one's defects can outnumber so few carriers. At 300 K the gap is too wide for the sums to give them.", "The highest power factor is sought among the dopings of 10¹⁷ to 10²¹ per cm³ that give the coefficient the carriers' own sign, and leave the Fermi level within 0.5 eV of the gap. At 300, 600 and 900 K it is still rising at one of those limits. At 300 and 600 K its coefficient is under 100 μV/K in size, so the carriers' own conduction of heat would leave a poor thermoelectric."]}, "run_times": {"this_property": ["r²SCAN+SOC single point with band energies, 3 runs (14 atoms, 72 k-points): from 19 s (bands at 27 k-points) to 99 s (bands at 155 k-points) on 16 vCPUs (Intel Xeon), summing to 3.2 min.", "BoltzTraP2, band interpolation and Boltzmann transport (14 atoms, 12 bands, 268 irreducible k-points): 4 s on 4 vCPUs (AMD EPYC).", "BoltzTraP2, band interpolation and search for valleys (14 atoms, 12 bands, 268 irreducible k-points): 3 s on 4 vCPUs (AMD EPYC).", "Together these used 51 vCPU-minutes."]}}